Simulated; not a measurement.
{"title": "A matched pair for the selective deposition of Ru: Ru(EtCp)₂, with BuSH as the inhibitor, on Ru(0001) and on Si₂N₂O", "precursor": "Ru(EtCp)₂ [bis(ethylcyclopentadienyl)ruthenium]", "inhibitor": "BuSH [butanethiol]", "co-reactant": "H₂ [hydrogen]", "series": ["Selective deposition: Ru(EtCp)₂ [bis(ethylcyclopentadienyl)ruthenium], after BuSH [butanethiol], on two surfaces. The first is bare Ru(0001), and the second is each member in turn"], "method": "Plane-wave PAW DFT, on periodic slabs. Learned potentials quenched any glass and proposed the poses and paths, and r²SCAN+rVV10 refined the lowest, so it gives the structures, bond lengths and charges. The other functionals' energies are single points on those structures, with hybrids only where the slab has a gap. A lower pose or path may exist, and only a few sorts of first reaction were searched. On a layer those were up to three sorts at what is left of the surface, and one attack on the inhibitor.", "known_errors": "Such calculations failed our test of whether they predict a measured selectivity. A kinetic rule, which we fixed beforehand, turned their energies into a call of growth on one surface, on the other, or with no selectivity. It was right for 22 of 50 published cases (44%), where always saying “no selectivity” is right for 25. Of the 25 selective cases it got 6 and had 3 backwards, and it called 9 of the other 25 selective. Where all the functionals agreed it was right for 19 of 38. On 24 further cases it got 11, as does that same guess. This tests the slabs, the energies and that rule together, and says nothing of any one energy's accuracy. The simpler comparisons of rates that are given here weren't tested themselves, and neither they nor the methods' agreement should be read as a forecast of whether or where a film grows. Each surface is one small, ideal patch, which is taken to stay as it is. A rate is that of the most reactive site that was found, however scarce, so a face with few such sites can seem as reactive as one with many. Steps, grain boundaries, dirt, later reactions, the precursor's decomposition in the gas and the growth of nuclei are left out, so a ratio of first steps' rates isn't a film's selectivity. This method's transition states missed our check against measurements: r²SCAN+rVV10 put 18 of 19, mostly of small molecules on silicon and metals, lower against the gas than experiments do, and was off by 0.38 eV on average (76% of their mean size, or 3.7 decades in a rate at 250 °C), and rev-vdW-DF2 by 0.30 eV (59%). A second check judged r²SCAN+rVV10's mean errors by pass marks that we fixed beforehand. Its measurements are mostly of small molecules, and its desorptions mostly of weakly bound ones, near 200 K. The 55 free-energy barriers to desorption from metals were 22% off, mostly too high, which passes, but is no better than guessing one value for all (rev-vdW-DF2 was 30% off, mostly too low, and misses). Without Au and Ag r²SCAN+rVV10's error is 32%, which would miss. The 31 on bare oxides and graphite were 18% off, which passes (rev-vdW-DF2 was 29% off, and misses). The 20 prefactors of desorption were 1.5 decades off, mostly too high, which only just passes, but is no better than guessing one value for all. The 16 free-energy barriers to a first reaction on metals were 26% off, mostly too low, which misses (rev-vdW-DF2 was 26% off, mostly too low, and misses). The 14 free-energy barriers to a layer's decomposition on metals were 51% off, mostly too high, which misses, and is no better than guessing one value for all (rev-vdW-DF2 was 50% off, and misses). The worst was four times too high, in a perfect layer that left its fragments no free site, and 3 more layers gave no value. The 10 chances that a precursor reacts at a collision were 4.2 decades off, too high in 8, which misses, and is no better than guessing one value for all (rev-vdW-DF2 was 4.0 decades off, too high in 8, and misses). About half of those references are our estimates from the dose that saturates a face, whereas the calculation is for its best site. The 12 chances that H₂ or CH₄ reacts at a collision with a metal were 1.6 decades off, too high in 12, which passes (rev-vdW-DF2 was 1.0 decades off, too high in 10, and passes). The 43 full layers' densities were 27% off, which misses. On metals the outcome was right for 42 of 43 molecules that react on heating, and 18 of 27 that leave whole, which misses. Another 5 of its slowest cases hadn't ended. No rate was checked for a precursor of Mo, Ru or Hf, on a native oxide, or for any precursor on a layer. The Si₂N₂O slab isn't in its lowest form. The values here count from the slab as it was prepared, unless they say otherwise.", "definitions": "Energies are electronic ones, in eV, with no zero-point term. A binding energy, a top and a reaction energy count from the surface and the molecule apart, and are negative where they lie lower. A reaction's top is its highest saddle, or what stands in for one, and its products may lie higher still. Its barrier is that top above the whole molecule's bound state, as it's given. No barrier was searched between that state and the gas or a path's start, so the desorption barrier is taken as the binding's size. A reaction's values are those of the site where its path was followed, and its product may lie lower at another. A table of the fastest reaction's rates takes each method's own fastest at each temperature. But on a layer each reaction's way in from the gas was followed too, and gives the top where it's the harder step. A layer's loss counts from the intact layer, with any co-reactant apart. It's that of one of the better-held molecules, so a weaker one may go sooner, and the last ones later. A method that has no value for it is given r²SCAN+rVV10's in the fates. Those and the uptakes are a freshly dosed layer's, before any co-reactant. A star marks what is bound to the surface, and ·H a molecule or ligand that has taken up a hydrogen.", "rates": {"about": "Rates are by transition-state theory, from each named method's energies on r²SCAN+rVV10's structures, with a value for each temperature. The spread is the range of the methods' logarithms. rev-vdW-DF2 and optB88-vdW are close kin, so their agreement shows little. Gases are ideal, with their translation, rigid rotation, symmetry number and spin. Calculated vibrations are r²SCAN+rVV10's harmonic ones, of the whole molecule and of the surface's light atoms that it engages. A small imaginary one counts as real, and any under 50 cm⁻¹ is raised to that. Estimated vibrations come from a rule of ours, which turns a gas's rigid motions into soft vibrations and is fitted to calculated ones, so their prefactors are only typical ones. On 919 calculated states, most of them outside that fit, it misses the free energy's thermal part by 12% on average (about 13-fold in a rate at 280 °C), and by far more with bulky ligands, so it's shifted to match a like calculated state where there is one. For a bulky precursor that is bonded or reacting on an insulator's layer, that shift instead comes from fits of ours to how tightly its structure is held, made on about 4,000 calculated states. With each face left out in turn, they miss those states' thermal part by 5% on average (about threefold in a rate at 250 °C). They're less sure in the most crowded states, and at a top that is no saddle. On a conductor's layer the same fits are used, and are less sure, since they were made on insulators. They're corrected there by half of their mean miss on the clean face, for that precursor or else for others. Every site is taken to cover 0.2 nm², to match the calculated one, to ignore its neighbours and to trap each molecule that strikes it while it's empty. Desorption follows from that by detailed balance. “At once” marks a constant over kT/h, about 10¹³ s⁻¹, where this theory fails and no spread is given. A reaction's rate is how fast an unreacted site is converted for good, if that were its only reaction. A product can fall back until its by-product leaves, or until a further step uses it up, which is assumed to take a second. Only the time that a site spends unreacted is counted, so a rate can exceed that step's. A layer's group that leaves as a molecule counts as lost only once it's in the gas. An H atom that splits off an arriving molecule on a metal is assumed not to return. The rate includes the wait for a molecule, so it can't exceed the collisions, and methods that all reach that limit may still differ on the barrier. Tunnelling, other conformers and a weakly bound molecule's free gliding are left out, so the spread isn't the whole error. These are single steps on an ideal face, and not rates of growth.", "celsius": [150, 250, 350], "pressures_Pa": {"precursor": 10, "inhibitor": 100, "co-reactant": 100}}, "surfaces": {"Ru(0001)": {"is": "bare Ru(0001)", "work_function_eV": {"r²SCAN+rVV10": 5.15}}, "Si₂N₂O": {"is": "amorphous Si₂N₂O with 1.7 NH₂, 3.4 OH and 3.4 NH per nm²", "note": "This is one patch of 1.2 nm² of one glass, whose sites differ from each other and from other patches'. Its top has tetrahedra that share an edge, which may be unusually reactive.", "slab's_band_edges_from_the_vacuum_eV": {"r²SCAN+rVV10": {"highest_filled": -5.58, "lowest_empty": -1.13}, "HSE06-D3(BJ)": {"highest_filled": -6.24, "lowest_empty": -1.03}}}}, "precursor_on_the_clean_surfaces": {"Ru(0001)": {"cell": "1.01 nm², 64 atoms before the gas, 3×3 k-points and 510 eV", "doubts": ["Some of these results are doubtful; see the notes after them."], "whole_molecule": {"held_by": "3 bonds between its Ru and the face's Ru and 5 bonds between its C and the face's Ru", "shortest_distances_Å": {"its Ru to the face's Ru": 2.56, "its C to the face's Ru": 2.14}, "its_most_stretched_bond": "Ru–C, by 114%", "bader_charge_of_the_bound_molecule_e": -0.38, "binding_energy_eV": {"r²SCAN+rVV10": -3.15, "rev-vdW-DF2": -2.7, "optB88-vdW": -2.62, "spread": "0.53 eV (17%)"}, "vibrations": "calculated", "desorption": {"log10_prefactor_per_second_at_250_C": 18.1, "log10_rate_constant_per_second": {"r²SCAN+rVV10": [-20.3, -13.0, -8.0], "rev-vdW-DF2": [-15.0, -8.6, -4.3], "optB88-vdW": [-14.0, -7.9, -3.7], "spread": [6.3, 5.1, 4.3]}}}, "fastest_reaction_by_r²SCAN+rVV10_at_250_C": {"equation": "Ru(EtCp)₂ → C₁₄H₁₇Ru* + H*, by C–H scission", "doubts": ["Its top is the highest structure on the lowest way through all that DFT's search calculated, and may be no true saddle.", "Some of these results are doubtful; see the notes after them."], "sort": "scission of one of its C–H bonds", "lengths_at_its_top_Å": {"C–H, parting": 1.44}, "bader_charge_of_the_gas's_atoms_at_its_end_e": -0.59, "reaction_energy_eV": {"r²SCAN+rVV10": -3.94, "rev-vdW-DF2": -3.44, "optB88-vdW": -3.31, "spread": "0.63 eV (16%)"}, "vibrations": "calculated", "log10_prefactor_per_second_at_250_C": 13.0, "notes_on_the_results": {"doubts": ["An approximate top stands in for its transition state, so its rate is rough.", "On its path the molecule comes near its periodic image, so the values include that contact."]}}, "other_reactions": [{"equation": "Ru(EtCp)₂ → Ru(EtCp)* + EtCp*", "no_result": "DFT followed it, but its top, its product or its rate was unsound, so its values are left out. As calculated it wasn't clearly faster than those that are given, though it might be."}], "notes_on_the_results": {"doubts": ["The bound molecule comes within 2.3 Å of its periodic image, so its energy includes that contact.", "The bound molecule has a bond far longer than in the gas (Ru–C, by 114%), so it's only loosely called whole. Its binding, and the barriers that count from it, are those of a molecule that has already opened or partly come apart."]}}, "Si₂N₂O": {"cell": "1.18 nm², 115 atoms before the gas, 1×1 k-points and 540 eV", "whole_molecule": {"held_by": "no bond or hydrogen bond, going by distances", "shortest_distances_Å": {"its Ru to the face's H": 2.87}, "bader_charge_of_the_bound_molecule_e": 0.04, "binding_energy_eV": {"r²SCAN+rVV10": -0.97, "rev-vdW-DF2": -0.84, "optB88-vdW": -1.14, "HSE06-D3(BJ)": -1.05, "ωB97M-V": -1.05, "spread": "0.30 eV (31%)"}, "vibrations": "calculated", "desorption": {"log10_prefactor_per_second_at_250_C": 17.4, "log10_rate_constant_per_second": {"r²SCAN+rVV10": [7.3, 9.3, 10.6], "rev-vdW-DF2": [8.9, 10.5, 11.6], "optB88-vdW": [5.3, 7.6, 9.2], "HSE06-D3(BJ)": [6.3, 8.5, 9.9], "ωB97M-V": [6.3, 8.4, 9.9], "spread": [3.6, 2.9, 2.4]}}}, "fastest_reaction_by_r²SCAN+rVV10_at_250_C": {"equation": "N–H* + Ru(EtCp)₂ → N–Ru(EtCp)* + EtCpH", "doubts": ["Its rate, and any one energy for its whole equation, let the by-product leave as the product takes its settled form, which has more bonds to the face. No barrier to that was searched for, so the rate is an upper limit."], "sort": "exchange of its EtCp with the face's N–H", "lengths_at_its_top_Å": {"N–H, parting": 1.38, "H–C, forming": 1.33, "Ru–N, forming": 2.16}, "reaction_energy_with_the_by_product_in_the_gas_eV": {"r²SCAN+rVV10": 2.08, "rev-vdW-DF2": 2.07, "optB88-vdW": 1.84, "HSE06-D3(BJ)": 2.08, "ωB97M-V": 2.13, "spread": "0.29 eV (14%)"}, "vibrations": "calculated and estimated", "log10_prefactor_per_second_at_250_C": 12.0}, "other_reactions": [{"equation": "O–H* + Ru(EtCp)₂ → O–Ru(EtCp)* + EtCpH", "doubts": ["Some of these results are doubtful; see the notes after them."], "r²SCAN+rVV10": {"reaction_energy_with_the_by_product_in_the_gas_eV": 2.13, "the_same_with_the_product_settled_to_a_lower_form_which_the_rates_do_not_use_eV": 2.03}, "notes_on_the_results": {"doubts": ["Its rate has the by-product leave before the product takes its settled form. If the two go together, the reaction may last more readily than its rate says, by up to 1.0 decades in r²SCAN+rVV10 at 250 °C."]}}]}}, "inhibitor_on_the_clean_surfaces": {"Ru(0001)": {"cell": "1.01 nm², 64 atoms before the gas, 3×3 k-points and 510 eV", "whole_molecule": {"held_by": "2 bonds between its S and the face's Ru", "shortest_distances_Å": {"its S to the face's Ru": 2.3}, "bader_charge_of_the_bound_molecule_e": -0.01, "binding_energy_eV": {"r²SCAN+rVV10": -2.08, "rev-vdW-DF2": -1.77, "optB88-vdW": -1.71, "spread": "0.37 eV (18%)"}, "vibrations": "calculated", "desorption": {"log10_prefactor_per_second_at_250_C": 18.3, "log10_rate_constant_per_second": {"r²SCAN+rVV10": [-5.8, -1.2, 1.9], "rev-vdW-DF2": [-2.1, 1.8, 4.5], "optB88-vdW": [-1.4, 2.4, 4.9], "spread": [4.4, 3.6, 3.0]}}}, "fastest_reaction_by_r²SCAN+rVV10_at_250_C": {"equation": "BuSH → SBu* + H*, by S–H scission", "sort": "scission of its S–H bond", "lengths_at_its_top_Å": {"S–H, parting": 1.4}, "bader_charge_of_the_gas's_atoms_at_its_end_e": -0.54, "reaction_energy_eV": {"r²SCAN+rVV10": -3.55, "rev-vdW-DF2": -3.14, "optB88-vdW": -3.02, "spread": "0.53 eV (15%)"}, "vibrations": "calculated", "log10_prefactor_per_second_at_250_C": 12.3}, "other_reactions": [{"equation": "BuSH → C₄H₉S* + H*, by C–H scission", "doubts": ["Some of these results are doubtful; see the notes after them."], "r²SCAN+rVV10": {"reaction_energy_eV": -2.51}, "notes_on_the_results": {"doubts": ["Its reaction energy is that of a lower form of the product, to which no way was calculated."]}}]}, "Si₂N₂O": {"cell": "1.18 nm², 115 atoms before the gas, 1×1 k-points and 540 eV", "whole_molecule": {"held_by": "1 hydrogen bond between its H and the face's N and 1 hydrogen bond between its S and the face's H", "shortest_distances_Å": {"its H to the face's N": 2.04, "its S to the face's H": 2.65}, "bader_charge_of_the_bound_molecule_e": -0.01, "binding_energy_eV": {"r²SCAN+rVV10": -0.73, "rev-vdW-DF2": -0.67, "optB88-vdW": -0.85, "HSE06-D3(BJ)": -0.8, "ωB97M-V": -0.73, "spread": "0.18 eV (25%)"}, "vibrations": "calculated", "desorption": {"log10_prefactor_per_second_at_250_C": 17.1, "log10_rate_constant_per_second": {"r²SCAN+rVV10": [9.5, 11.0, 12.0], "rev-vdW-DF2": [10.3, 11.6, 12.4], "optB88-vdW": [8.1, 9.8, 11.0], "HSE06-D3(BJ)": [8.7, 10.3, 11.4], "ωB97M-V": [9.6, 11.1, 12.0], "spread": [2.2, 1.8, 1.4]}}}, "fastest_reaction_by_r²SCAN+rVV10_at_250_C": {"equation": "NH₂* + BuSH → SBu* + NH₃", "sort": "condensation of its S–H with the face's N–H group", "lengths_at_its_top_Å": {"S–H, parting": 2.72, "H–N, forming": 1.01, "Si–S, forming": 2.16}, "desorption_barrier_of_the_by_product_eV": "The products lie under 0.1 eV higher apart than where the path ended, which may be a strained state.", "vibrations": "calculated", "log10_prefactor_per_second_at_250_C": 11.5}, "other_reactions": [{"equation": "BuSH → SBu* + H*, by S–H scission, opening one of the face's Si–N bonds", "r²SCAN+rVV10": {"reaction_energy_eV": -0.88}}, {"equation": "OH* + BuSH → SBu* + H₂O"}]}}, "inhibitor_layers": {"Ru(0001)": {"form": "a layer of C₄H₉S from BuSH, held by S–Ru bonds (BuSH → C₄H₉S* + ½ H₂)", "molecules_in_the_cell": 9, "molecules_per_nm2": 5.7, "height_Å": 7.7, "bonds_to_the_face": {"S–Ru": {"for_each_molecule": 2.8, "mean_Å": 2.37}}, "share_of_the_face_hidden_from_above": 0.99, "widest_opening_from_above_Å": 0.2, "widest_opening_with_one_missing_Å": 2.3, "energy_of_adding_the_first_eV": {"r²SCAN+rVV10": -2.93, "rev-vdW-DF2": -2.64, "optB88-vdW": -2.6, "spread": "0.33 eV (11%)"}, "loss_by_heat": {"equation": "C₄H₉S* → C₄H₉* + S*", "doubts": ["Some of these results are doubtful; see the notes after them."], "reaction_energy_eV": {"r²SCAN+rVV10": 0.16, "rev-vdW-DF2": 0.11, "optB88-vdW": 0.09, "spread": "0.07 eV (44%)"}, "vibrations": "calculated and estimated", "log10_rate_of_crossing_its_top_per_molecule_per_second": {"r²SCAN+rVV10": [4.7, 6.3, 7.4], "rev-vdW-DF2": [5.4, 6.8, 7.8], "optB88-vdW": [5.0, 6.5, 7.6], "spread": [0.7, 0.5, 0.4]}, "notes_on_the_results": {"doubts": ["By r²SCAN+rVV10 at 250 °C its product mostly falls back, so its rate of crossing is an upper limit on its decomposing by this path.", "In C₄H₉S* → C₄H₉* + S* nothing was followed to the gas. Its products were reached by no joined path, and may still lie far above their lowest places. So the molecule may decompose nearly as fast as it crosses that top.", "Its reaction energy is that of a lower form of the product, to which no way was calculated.", "The layer is crowded, in that its weakest molecule gains 1.0 eV less than a lone one in r²SCAN+rVV10. Any one molecule's loss can relieve that, so a fast loss may only thin the layer.", "Some states of C₄H₉S* → C₄H₈ + SH* were found at another of the layer's molecules than its first path, so the atoms that are listed for those may be a bystander's."]}}, "loss_by_H₂": {"equation": "C₄H₉S* + H₂ → BuSH + H*", "doubts": ["Some of these results are doubtful; see the notes after them."], "note": "In r²SCAN+rVV10 its top is crossed far faster than this, and the rate is set by the escape of what leaves.", "reaction_energy_with_the_by_product_adsorbed_eV": {"r²SCAN+rVV10": 0.46, "rev-vdW-DF2": 0.58, "optB88-vdW": 0.65, "spread": "0.19 eV (41%)"}, "reaction_energy_with_the_by_product_in_the_gas_eV": {"r²SCAN+rVV10": 1.57, "rev-vdW-DF2": 1.49, "optB88-vdW": 1.74, "spread": "0.25 eV (16%)"}, "vibrations": "calculated", "log10_rate_per_molecule_per_second": {"r²SCAN+rVV10": [-9.5, -5.2, -2.9], "rev-vdW-DF2": [-7.8, -4.5, -2.4], "optB88-vdW": [-10.8, -6.9, -4.3], "spread": [3.0, 2.4, 1.9]}, "notes_on_the_results": {"doubts": ["Another proposed path, which might be lower, came to nothing in DFT.", "A stretch of its way has no located saddle, and a higher one may lie there.", "Its saddle is very loose, or another motion's.", "This is of H₂'s binding. No bound state of the whole molecule was found.", "The layer is crowded, in that its weakest molecule gains 1.0 eV less than a lone one in r²SCAN+rVV10. Any one molecule's loss can relieve that, so a fast loss may only thin the layer."]}}}, "Si₂N₂O": {"form": "a layer of C₄H₉S from BuSH, held by S–Si bonds, in place of some of the face's NH₂ (BuSH + NH₂* → C₄H₉S* + NH₃)", "doubts": ["Some of these results are doubtful; see the notes after them."], "molecules_in_the_cell": 2, "molecules_per_nm2": 1.7, "height_Å": 3.6, "bonds_to_the_face": {"S–Si": {"for_each_molecule": 1.0, "mean_Å": 2.1}}, "share_of_the_face_hidden_from_above": 0.57, "widest_opening_from_above_Å": 5.3, "widest_opening_with_one_missing_Å": 7.0, "face's_protons_left_in_the_cell": {"N–H": 4, "O–H": 4}, "energy_of_adding_the_first_eV": {"r²SCAN+rVV10": -0.38, "rev-vdW-DF2": -0.35, "optB88-vdW": -0.48, "HSE06-D3(BJ)": -0.49, "ωB97M-V": -0.4, "spread": "0.14 eV (37%)"}, "notes_on_the_results": {"doubts": ["By r²SCAN+rVV10 this form wouldn't be taken up in 100 s at 100 Pa and then stay for a second, between 100 and 300 °C, so the layer may not form.", "The layer that we call full hides 57% of the face, not counting the face's own groups, and has an opening 5.3 Å wide. Molecules in another form might fill that."]}}}, "precursor_on_a_full_layer": {"Ru(0001)": {"note": "These take the layer as given, though r²SCAN+rVV10 doesn't show it to stay at 150 or 250 or 350 °C.", "not_searched": ["The clean face's reaction Ru(EtCp)₂ → Ru(EtCp)* + EtCp* wasn't searched here."], "whole_molecule": {"held_by": "no bond or hydrogen bond, going by distances", "shortest_distances_Å": {"its H to an inhibitor's H": 2.16}, "height_of_its_Ru_above_the_undisturbed_layer's_highest_heavy_atom_Å": 3.6, "bader_charge_of_the_bound_molecule_e": 0.01, "binding_energy_eV": {"r²SCAN+rVV10": -0.57, "rev-vdW-DF2": -0.49, "optB88-vdW": -0.75, "spread": "0.26 eV (46%)"}, "vibrations": "estimated", "desorption": {"log10_rate_constant_per_second": {"r²SCAN+rVV10": [12.7, "at once", "at once"], "rev-vdW-DF2": ["at once", "at once", "at once"], "optB88-vdW": [10.7, 12.1, 13.1]}}}}, "Si₂N₂O": "It wasn't calculated, since this layer isn't shown to stay at any of these temperatures, by any of the methods."}, "precursor_on_a_layer_with_one_molecule_missing": {"Si₂N₂O": "It wasn't calculated, since this layer isn't shown to stay at any of these temperatures, by any of the methods."}, "comparison": {"about": "These are calculated steps on ideal slabs, and no forecast of whether or where a film grows, even where the methods agree. A rule that we built on such steps called 22 of 50 published cases of selective deposition rightly (44%), where always saying “no selectivity” gets 25. What follows comes from the same states as the rates above. The precursor's uptake is how often an empty site gains it for at least a second. Where the bound molecule stays that long, every collision is assumed to count, less any that a calculated saddle before that state turns back. Otherwise it's the collisions times the chance of its likeliest reaction that leaves its central atom there. It has a range where a product can fall back or carry that atom off, or where the whole molecule, if it ignored its neighbours, would fill most sites but leaves within a second, as the further step that uses that state up takes a second or no time. Where r²SCAN+rVV10 has a by-product leave within that second, its calculated exit is the further step, and gives no range. By our own criterion the inhibitor stays where a lone molecule takes the layer's form within 100 s at 100 Pa, and then can't return to the gas within a second. A form that loses an H to a metal, or an acidic one to a bare metallic nitride's N or a metal's adsorbed O (whose hop to the metal is assumed), stays instead unless it's over 0.2 eV uphill in free energy, with that H adsorbed or gone as H₂ at 0.1 Pa, and always where we lack the H's energy. The layer is then taken to be complete, unless heat removes one of its molecules, or takes one over the top of a scission on a metal (other than a β hydrogen's), within a second, which may only thin it, and the precursor then has no rate. Nor has it where a form that wouldn't last crosses such a top, or loses one of two fragments other than H, sooner than it returns to the gas. Otherwise, where no form stays the surface is taken to be clean, though a few molecules may still break there, and where only another form does, whose layer wasn't calculated, the precursor has no rate. A layer is full by our own cut-off on what a further molecule gains, and a missing molecule's site is as it was before the inhibitor came. Further bonds, cross-links and reactions of a molecule's leftover ligands are left out, and only a few sorts of loss were searched. A form that has given off a by-product is assumed not to return, though on a hydroxylated oxide it might, by taking a neighbouring OH's proton.", "the_inhibitor's_fate": {"Ru(0001)": {"r²SCAN+rVV10": ["thins or decomposes", "thins or decomposes", "thins or decomposes"], "rev-vdW-DF2": ["thins or decomposes", "thins or decomposes", "thins or decomposes"], "optB88-vdW": ["thins or decomposes", "thins or decomposes", "thins or decomposes"]}, "Si₂N₂O": {"r²SCAN+rVV10": ["reacts too slowly to stay", "reacts too slowly to stay", "reacts too slowly to stay"], "rev-vdW-DF2": ["reacts too slowly to stay", "reacts too slowly to stay", "reacts too slowly to stay"], "optB88-vdW": ["reacts too slowly to stay", "reacts too slowly to stay", "reacts too slowly to stay"], "HSE06-D3(BJ)": ["reacts too slowly to stay", "reacts too slowly to stay", "reacts too slowly to stay"], "ωB97M-V": ["reacts too slowly to stay", "reacts too slowly to stay", "reacts too slowly to stay"]}}, "log10_of_the_precursor's_uptake_on_Ru(0001)_over_that_on_Si₂N₂O": {"without the inhibitor": {"r²SCAN+rVV10": [23.9, 19.2, 16.1], "rev-vdW-DF2": [23.8, 19.1, 16.1], "optB88-vdW": [20.8, 16.7, 14.0], "spread": [3.1, 2.5, 2.1]}}, "at_250_C": {"the inhibitor": "By r²SCAN+rVV10, on Ru(0001) the inhibitor thins or decomposes, and on Si₂N₂O it reacts too slowly to stay. On Ru(0001) heat breaks up a better-held molecule of the layer in very roughly 10^-6 s (C₄H₉S* → C₄H₉* + S*, +0.2 eV), though its fragments may rejoin. What that leaves can differ from the calculated gap.", "without the inhibitor": "By r²SCAN+rVV10, on Ru(0001) the precursor binds by 3.2 eV and stays, and is assumed to be taken up at every collision, which is an upper limit, as any barrier on its way in is left out. On Ru(0001) its bound state already has a bond far longer than in the gas, and so is partly reacted. On Si₂N₂O the precursor is taken up by reacting (N–H* + Ru(EtCp)₂ → N–Ru(EtCp)* + EtCpH), at under 10^-10 s⁻¹. On Si₂N₂O part of that reaction's way has no calculated top, so the rate may be too high. Its calculated uptake is at least tenfold faster on Ru(0001) by all 3 methods."}}, "run_times": {"about": "Measured hours of all the calculations that this pair draws on, most of which other records share. A card is a GPU.", "programs": ["dft", "dft", "PET-MAD-S 1.6.0", "dft-python", "simple-dftd3 1.7"], "r²SCAN+rVV10": {"core_hours": 2638.49, "card_hours": 0.26}, "rev-vdW-DF2": {"core_hours": 227.9}, "optB88-vdW": {"core_hours": 276.41}, "HSE06-D3(BJ)": {"core_hours": 66.7}, "ωB97M-V": {"core_hours": 218.5, "card_hours": 0.01}, "searches, and other runs": {"core_hours": 1078.38, "card_hours": 0.36}}}